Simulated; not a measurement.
{"formula": "Mg4W2O9", "space_group": "C2/c", "property": "Bader charges", "method": {"name": "r²SCAN+U (U = 3 eV on W), with Bader's analysis of the density", "program": "our DFT code", "known_error": "In our tests on over 100 crystals, our DFT code's and VASP's mean charges of an element differed by 0.01 e in the median, and by about 0.3 e at most, in perchlorates, where our DFT code's match a calculation with all the electrons."}, "notes": ["Sites are numbered by element in the order of the structure's list, and are given only where an element's atoms differ by 0.05 e or more.", "A Bader charge is not an oxidation state: in a salt it's usually smaller, and in an alloy it also counts how the atoms share the space.", "Our own script averages the atoms' charges, and gives any maximum of the density on a bond between two like atoms of a non-metal or metalloid to those atoms.", "The values leave out spin–orbit coupling.", "The remaining notes are on the crystal's structure and ground state.", "The gap in r²SCAN+U may be too narrow, but a U on Mo or W can also open a gap in a crystal that is really a metal.", "The magnetic orders were compared without spin–orbit coupling, which is strong on W, and can change which is lowest.", "r²SCAN+U can choose the wrong magnetic order, or give one to a crystal that really has none.", "A U can give moments to a compound with one d electron that really has none, as it does the metal SrVO₃, and VO₂, whose ions really pair."], "caution": "The crystal's structure or ground state is in some doubt; see the notes after the results.", "values": {"mean_charges_e": {"Mg": 1.76, "W": 2.83, "O": -1.41}, "charges_of_unlike_sites_e": {"O1": -1.44, "O2": -1.33, "O3": -1.43, "O4": -1.45, "O5": -1.43}, "mean_basin_volumes_Å3": {"Mg": 4.7, "W": 9.9, "O": 13.5}}, "structure": {"cell": {"a": 8.996, "b": 5.123, "c": 13.932, "beta": 90.87}, "sites": [["Mg", "8f", 0.1694, 0.0043, 0.3109], ["Mg", "8f", 0.1724, 0.0027, 0.5177], ["W", "8f", 0.0031, 0.493, 0.6444], ["O", "4e", 0, 0.2174, 0.25], ["O", "8f", 0.0119, 0.1749, 0.9137], ["O", "8f", 0.1481, 0.3564, 0.751], ["O", "8f", 0.1549, 0.301, 0.4165], ["O", "8f", 0.1741, 0.3466, 0.0857]], "relaxed_in": "r²SCAN+U (U = 3 eV on W)", "starting_structure": "a calculated one from the Alexandria database"}, "ground_state": {"method": "r²SCAN+U", "program": "our DFT code", "energy_above_hull_meV_per_atom": 64, "magnetic_order": "ferromagnetic", "kind_of_order_is_decided_in_this_method": false}, "notes_on_the_results": {"notes": ["The remaining notes are on the crystal's structure and ground state.", "The lowest calculated mixture of competing phases rests on the fitted energy of W, with which that metal's compounds are usually off by 0.1 eV for each of its atoms, and seldom by over 0.3. Alloys and other metal-rich compounds of W are left out in r²SCAN+U, and one of them might lower the mixture.", "The magnetic order is undecided, since the lowest states are too close to rank with confidence.", "The gap depends on the order: in r²SCAN+U and on the same k-points, another state, with opposed spins and no net moment, has a gap that is 0.08 eV wider.", "A U works against bonds between atoms of Mo or W, and favours moments in their place: in our tests with r²SCAN, it removed the pairs of MoO₂'s measured structure, and took the real La₂Mo₂O₇ from 9 to 67 meV per atom above the hull. Here such atoms have moments and lie near enough to bond, so those moments, the structure and any gap may be false, and the crystal may seem more stable than it is."]}, "run_times": {"this_property": ["Our DFT code, r²SCAN+U single point with Bader charges (30 atoms, 144 k-points, spin-polarised): 52 s on 16 vCPUs (AMD EPYC)."]}}